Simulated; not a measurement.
{"formula": "Ag8GeS6", "space_group": "Pna2_1", "property": "the gap and the moments in HISS, a hybrid with two range separations", "method": {"name": "a middle-range hybrid, starting from the crystal as relaxed in r²SCAN", "program": "dft", "run_in": "HISS", "in_general": "HISS has exact exchange only at middle range (Lucero et al., 2012). Spin–orbit coupling and zero-point motion are left out. Allowing for those, in our tests it usually beat HSE06 in main-group semiconductors above 1.5 eV (tetrahedral ones mostly within 0.3), copper and silver halides, and wide-gap ionic crystals, though there it stays too narrow. Narrower gaps were too wide, and transition-metal oxides' by up to 3 eV. The DFT code gives the levels and the moments, and our own scripts find the band edges among them.", "caveats": ["The authors of HISS fitted its three parameters partly to the band gaps of a small set of solids, and this crystal may have been among them."]}, "notes": ["The DFT code calculated the crystal as relaxed in r²SCAN, with no atom moved, in HISS, which has exact exchange only at middle range, on PBE: at most 36%, where two electrons are 0.8 Å apart, and none where they meet or are far apart."], "values": {"band_gap_by_HISS_in_eV": 2.02, "excess_of_the_least_direct_gap_over_the_band_gap_by_HISS_in_eV": 0}, "structure": {"cell": {"a": 15.187, "b": 7.489, "c": 10.618}, "sites": [["Ag", "4a", 0.0137, 0.0175, 0], ["Ag", "4a", 0.059, 0.2337, 0.2236], ["Ag", "4a", 0.0683, 0.5725, 0.9048], ["Ag", "4a", 0.0911, 0.6064, 0.5825], ["Ag", "4a", 0.1324, 0.2698, 0.7582], ["Ag", "4a", 0.2234, 0.0057, 0.9714], ["Ag", "4a", 0.2305, 0.8765, 0.5755], ["Ag", "4a", 0.2407, 0.6353, 0.7945], ["Ge", "4a", 0.1234, 0.7317, 0.2372], ["S", "4a", 0.004, 0.7274, 0.1164], ["S", "4a", 0.1139, 0.8259, 0.7549], ["S", "4a", 0.1204, 0.2709, -0.0056], ["S", "4a", 0.1217, 0.4942, 0.3631], ["S", "4a", 0.1276, 0.9727, 0.3612], ["S", "4a", 0.2402, 0.7286, 0.1125]], "relaxed_in": "r²SCAN", "starting_structure": "a measured one from the Crystallography Open Database"}, "notes_on_the_results": {"notes": ["Band gap (HISS): 2.02 eV, direct, at Γ. r²SCAN's own gap is 0.95 eV, and direct."]}, "run_times": {"this_calculation": ["HISS single point (60 atoms, 4 k-points): 4.7 min on 32 vCPUs (AMD EPYC)."]}}